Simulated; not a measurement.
{"formula": "Li5BiO5", "space_group": "C2/m", "property": "point defect", "of": {"defect": "O vacancy", "site": ["O", "4i", 0.1642, 0, 0.8259]}, "method": {"name": "r²SCAN supercell at one k-point, searched from several starting structures in PBEsol, corrected for its size, and set against HSE06's band edges", "program": "VASP 6.6.1, with our DFT code for the band edges and the permittivity, and pydefect 0.10.1 for the correction", "known_error": "Seven anion vacancies' levels were 0.6 eV from measured ones on average; formation energies were 0.5 eV off for Schottky and Frenkel pairs, nearly all in halides, and a like calculation of neutral oxygen vacancies was 0.8 eV off."}, "notes": ["The remaining notes are on the crystal's structure and ground state.", "The gap in r²SCAN is typically 20 to 30% too narrow, by our tests."], "caution": "Some of these results are doubtful; see the notes after them.", "structure": {"cell": {"a": 9.83, "b": 4.196, "c": 5.944, "beta": 109.45}, "sites": [["Li", "2a", 0, 0, 0], ["Li", "4i", 0.2878, 0, 0.1564], ["Li", "4i", 0.3111, 0, 0.64], ["Bi", "2c", 0, 0, 0.5], ["O", "2d", 0, 0.5, 0.5], ["O", "4i", 0.1492, 0, 0.3212], ["O", "4i", 0.1642, 0, 0.8259]], "relaxed_in": "r²SCAN", "starting_structure": "a calculated one from the Materials Project"}, "values": {"stable_charges": null, "transition_levels": null, "formation_energy_with_fermi_level_at_valence_band_top_eV": null, "formation_energy_with_fermi_level_in_mid_gap_eV": null}, "ground_state": {"method": "r²SCAN", "program": "our DFT code", "energy_above_hull_meV_per_atom": 0, "magnetic_order": "none"}, "notes_on_the_results": {"notes": ["Charges from +2 to 0 were calculated, in a supercell of 88 atoms whose images lie 9.8 Å apart. There, at one mean-value k-point, away from Γ, VASP relaxed eight defect structures with PBEsol, and then, with r²SCAN, the best at each charge that the defect held. A relaxation stops, often at its first step in the second functional, once it is predicted to gain under 4 meV more in the first or 8 meV in the second, and that gain is counted. One that runs out of steps may have up to 50 meV left. The size correction (after Kumagai and Oba) uses a static permittivity of 12 to 23 by axis. Of three sites it is on the one that is lowest at a charge of +2, by 0.39 and 0.91 eV in PBEsol. Its other charges were started only there, and on another site its levels may differ.", "The band edges are HSE06's, by our DFT code, 3.0 eV apart. Aligned by the mean electrostatic potential, HSE06's valence-band top lies 0.71 eV below r²SCAN's, and its conduction-band bottom 0.22 eV above r²SCAN's, whose gap is 2.11 eV with the supercell's settings. These values leave out spin–orbit coupling, which widens the ground state's gap by 0.03 eV. Unless it is said below, a deep level stays put while those edges move, so its depth changes by that edge's shift.", "The defect's levels aren't settled, since the perfect crystal itself gains by the distortion that the defect sets off.", "What follows is what came out all the same, and none of it is settled. Started from the distortion around one of the defect's states, the perfect supercell falls by 0.32 eV in PBEsol, and each state's energy may hold a gain of that kind. As the Fermi level rises through the gap, the defect's charge goes from +2 to +1, then 0. (+2/+1) lies 1.72 eV above the valence-band top and 1.32 eV below the conduction-band bottom. (+1/0) lies 1.94 eV above the valence-band top and 1.10 eV below the conduction-band bottom.", "At a charge of +2, its 5 nearest Li (at first 1.94 to 2.19 Å away) move about 0.3 Å outwards, and its nearest Bi (at first 2.07 Å away) moves about 0.1 Å outwards. At a charge of +1, with one unpaired electron and 62% of the atoms' spin on two O and one Bi, its 5 nearest Li (at first 1.94 to 2.19 Å away) move by 0.2 to 0.4 Å outwards, and its nearest Bi (at first 2.07 Å away) moves about 0.05 Å inwards. At a charge of 0, its 5 nearest Li (at first 1.94 to 2.19 Å away) move by 0.1 to 0.4 Å outwards, and its nearest Bi (at first 2.07 Å away) moves about 0.3 Å inwards.", "Formation energy, not settled: 0.37 eV with the Fermi level in mid-gap (−2.67 eV at the valence-band top and 0.99 eV at the conduction-band bottom), with a chemical potential, counted from the element at 0 K, of −0.89 eV for O, in equilibrium with solid Li₇BiO₆ from the Materials Project and solid Li₃BiO₃ from the Materials Project. By these energies the crystal can't form from O₂ at 1000 K and 1 bar (−1.10 eV for O), so the growth that needs the least of that gas is taken, whether or not it is the best. Where the energy is below zero, the defect would form until it had moved the Fermi level.", "At a charge of +1 the defect can capture a hole from the valence-band top, which frees 1.72 eV. Its luminescence isn't settled, since its levels aren't, so these numbers are only for information. The atoms then move, by 3.8 amu^½ Å in mass-weighted distance, and give 1.05 eV to phonons, so the emission peaks at 0.68 eV. Of that relaxation, 0.37 eV is the correction for the cell's size, mostly for the ions' polarisation beyond it. The motion and its forces are only those within the cell. By the forces that set off that motion, the phonons' mean energy is 56 meV, and so the Huang–Rhys factor is 19. That makes the band 0.57 eV wide at half its height in the cold, and 0.64 eV at 300 K. The two states' parabolas cross 0.11 eV up, which is the classical barrier to capture without light. Any error in HSE06's gap passes into these energies.", "No run was made at a negative charge, since the search stops where PBEsol shows no level of the defect's own for more electrons, so such a state isn't ruled out.", "Another form of this crystal is 5 meV per atom lower, so this one may be unstable to a distortion that this supercell can't hold.", "The remaining notes are on the crystal's structure and ground state.", "The crystal's relaxation began in space group Cm with 11 atoms in the primitive cell, and ended within 0.03 Å of the higher symmetry of space group C2/m."]}, "run_times": {"this_property": ["Our DFT code, r²SCAN single point (11 atoms, 100 k-points): 6 s on 4 vCPUs (AMD EPYC).", "Our DFT code, HSE06 single point with band energies (11 atoms, 100 k-points, bands at 3 k-points): 59 s on 16 vCPUs (AMD EPYC).", "Our DFT code, r²SCAN single point with band energies (11 atoms, 240 k-points, bands at 4 k-points): 10 s on 4 vCPUs (AMD EPYC).", "Our DFT code, r²SCAN DFPT Γ-point phonons, permittivity and Born charges with their ground state (11 atoms, 135 k-points, further k-points of its own for the field's response): 23 s on 16 vCPUs (AMD EPYC).", "pydefect, finite-size charge corrections, 10 runs: 2 to 3 s each on 4 vCPUs (AMD EPYC), summing to 23 s.", "Its runs, timed or not, include those on the perfect crystal, and any on an element, but not those behind its hull of competing phases."]}}